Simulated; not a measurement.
{"formula": "MnCu6Zn", "space_group": "P-6m2", "property": "magnetocrystalline anisotropy and orbital moments", "method": {"name": "r²SCAN with spin–orbit coupling, in the projected form, by second variation, summed by tetrahedra", "program": "dft", "known_error": "On 20 ferromagnetic metals in our tests, given their measured structures and orders, it had the measured easy direction for 16 and the anisotropy constant within a factor of two for 10, but another order can reverse its sign. r²SCAN has no unique form for spins that can tilt. On 60 random magnets with small cells, in the DFT code but with smearing, older PAW data and coarser k-meshes, the spin–orbit part in its multicollinear form, which we trust less, differed from the projected form's by a median of 21%, and had the other sign for 6. In the projected form, second variation came within 10% of self-consistent runs for 56 of the 58 of those that had both."}, "notes": ["These values belong to the calculated collinear order, which may well not be the real one, and another order would have others.", "The anisotropy is for 0 K, and includes the dipolar energy. We haven't tested the orbital moments against measurements.", "An element's sites are numbered as they come in the structure.", "The remaining notes are on the crystal's structure and ground state.", "r²SCAN can give a metal moments that are too large, or that the real one lacks, and can choose the wrong order."], "caution": "The crystal's structure or ground state is in some doubt; see the notes after the results.", "structure": {"cell": {"a": 5.156, "c": 4.216}, "sites": [["Mn", "1a", 0, 0, 0], ["Cu", "3j", 0.5015, 0.4985, 0], ["Cu", "3k", 0.8307, 0.1693, 0.5], ["Zn", "1d", "1/3", "2/3", 0.5]], "relaxed_in": "r²SCAN", "starting_structure": "a calculated one from the Alexandria database"}, "values": {"anisotropy_constant_MJ_per_m3": 0.074, "anisotropy_energy_meV_per_magnetic_atom": 0.045, "easy_axis": "c", "hard_axis": "[120]", "direction_is_clear_of_the_k_point_error": true, "orbital_moments_μB": {"spins along c": {"Mn": 0.011, "Cu1": 0.004, "Cu2": 0.003}, "spins along a": {"Mn": 0.011, "Cu1": 0.002, "Cu2": 0.004}}}, "ground_state": {"method": "r²SCAN", "program": "dft", "energy_above_hull_meV_per_atom": 30, "magnetic_order": "antiferromagnetic"}, "notes_on_the_results": {"notes": ["In the calculated order, spins are parallel out to 4.22 Å, and opposed in 2/3 of the Mn–Mn pairs at 5.16 Å and in 2/3 at 6.66 Å. The real crystal's pattern can be another.", "Spin–orbit coupling is added to the collinear state by second variation. In r²SCAN the spin moments within atomic spheres are Mn ±3.94; Cu1 ±0.04 and 0.00; Cu2 ±0.05 μB.", "The easiest direction is c. Spins along a cost 0.045 meV per magnetic atom more, and along [120], the hardest, 0.103. The barrier between the first two is K = 0.074 MJ/m³, to within about 0.003 from the k-points and how they are summed. The order has less symmetry than the crystal, and this is for the domain whose spins are reversed by the shortest step along [110] and kept by that along a.", "In meV per magnetic atom, the energy along a less that along c is made of +0.0281 from spin–orbit coupling in second variation with smearing, −0.0001 from removing the smearing and +0.0170 from the dipolar fields between the atoms (without a sample's shape). Half the change in each element's spin–orbit energy is Mn +0.0096, Cu +0.0181, Zn +0.0003. That splits what two elements cause together equally between them, and would add up to the first part if second order were exact.", "Orbital moments are means over a site's atoms, projected on orthogonalised (Löwdin) atomic orbitals, in second variation, and positive where parallel to the atom's spin.", "The dipolar part is summed over the spin density of the run without spin–orbit coupling. It leaves out each atom's field on itself, taking an atom to be all the points that lie nearest to it. With touching spheres as the atoms, it would be +0.0169 meV per magnetic atom, in place of +0.0170.", "In its projected form, r²SCAN sees the spin density only along the direction that is being tested, so a tilt of the spins away from that direction has no exchange field.", "The finest k-mesh has 1,728 points. The directions' energies are summed on it by tetrahedra, which have no smearing but converge more slowly with the k-mesh. The density, the spin and orbital moments and the elements' shares have a Gaussian smearing of 0.1 eV. The PAW data and the cutoff, of 528 eV, are the defaults of the DFT code.", "The remaining notes are on the crystal's structure and ground state.", "A non-collinear magnetic order, of which none was calculated, is likely to be lower."]}, "run_times": {"this_property": ["r²SCAN single point (16 atoms, 216 k-points, spin-polarised): 53 s on 8 vCPUs (Intel Xeon).", "NumPy and SciPy, dipolar sum over the spin density: 7 s on 8 vCPUs (Intel Xeon).", "r²SCAN single point with force-theorem magnetic anisotropy, continued from the converged state (16 atoms, 216 k-points, 1,728-point k-mesh for the non-self-consistent bands, spin-polarised): 11 min on 8 vCPUs (Intel Xeon).", "Together these used 95 vCPU-minutes."]}}